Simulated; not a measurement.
{"formula": "CaB12H12", "space_group": "C2/c", "property": "spin–orbit splittings at the band edges", "method": {"name": "r²SCAN with spin–orbit coupling", "program": "dft", "known_error": "In our tests on 11 semiconductors with no atom heavier than tellurium, r²SCAN's split-off energies were typically 5% under the measured ones (in Carrier and Wei, arXiv:cond-mat/0403409), while its gaps are usually too narrow, and its spin splittings have had only one test against measurement (Sakano et al., arXiv:1205.3005)."}, "notes": ["The bands, and so the gap, were made self-consistent with spin–orbit coupling, with no atom moved.", "The crystal has an inversion, which with time reversal keeps every level twofold, so no band's spins are split.", "Coordinates of k are in the reciprocal axes of the conventional cell.", "The remaining notes are on the crystal's structure and ground state.", "The gap in r²SCAN is typically 20 to 30% too narrow, by our tests."], "structure": {"cell": {"a": 6.922, "b": 12.485, "c": 10.693, "beta": 89.4}, "sites": [["Ca", "4e", 0, 0.1703, 0.25], ["B", "8f", 0.0371, 0.163, 0.5934], ["B", "8f", 0.083, 0.0486, 0.6868], ["B", "8f", 0.0837, 0.2783, 0.6863], ["B", "8f", 0.1586, 0.0917, 0.8378], ["B", "8f", 0.1558, 0.2336, 0.8361], ["B", "8f", 0.2307, 0.1629, 0.7005], ["H", "8f", 0.0679, 0.1628, 0.4833], ["H", "8f", 0.148, 0.0309, 0.1388], ["H", "8f", 0.1448, 0.3599, 0.6427], ["H", "8f", 0.1055, 0.3378, 0.3375], ["H", "8f", 0.2347, 0.2155, 0.1012], ["H", "8f", 0.2297, 0.4575, 0.1013]], "relaxed_in": "r²SCAN", "starting_structure": "a measured one from the Crystallography Open Database"}, "values": {"r²SCAN_gap_without_the_coupling_eV": 5.53, "r²SCAN_gap_with_the_coupling_eV": 5.53, "valence_top_at": "near k = (0.19, 0, 0.08)", "conduction_bottom_at": "Γ", "valence_spin_splitting_meV": 0, "valence_spin_splitting_coefficient_α_eV_Å": 0, "conduction_spin_splitting_meV": 0, "conduction_spin_splitting_coefficient_α_eV_Å": 0}, "ground_state": {"method": "r²SCAN", "program": "dft", "energy_above_hull_meV_per_atom": 0, "magnetic_order": "none"}, "notes_on_the_results": {"notes": ["Without the coupling, neither edge is a threefold level that lies clear of the other bands, so no split-off energy is given."]}, "run_times": {"this_property": ["r²SCAN+SOC single point with band energies (50 atoms, 24 k-points, with a search for the band edges over many further k-points): 24 s on 16 vCPUs (AMD EPYC)."]}}